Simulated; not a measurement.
{"material": "amorphous Ti₀.₈Zr₀.₂O₂ on SiGe₃", "family": "amorphous insulators on silicon, germanium and other cubic channels", "design": {"channel": "SiGe3", "host": "Ti", "guest": "Zr", "share": 0.2, "nitrogen": 0}, "what": "one periodic stack of amorphous Ti₀.₈Zr₀.₂O₂ and SiGe₃(001), with two interfaces", "formula": "Ti32Zr8Ge64O96Si24", "method": "A stack is periodic, with two abrupt interfaces on SiGe₃(001), and has no native oxide, interlayer, hydrogen or fixed charge. The insulator has just enough extra anions to take the electrons of the faces' cut bonds. The channel is an unstrained, ordered cell of eight atoms, and not a random alloy. The insulator was melted and quenched between the faces by the learned potential PET-MAD, with every mass set to 25 u, under restraints that keep the channel whole, its back bonds free of anions, the anions apart and the film unpolarised. Then r²SCAN relaxed it for up to about eight steps at one k-point, with the channel's inner planes held, and lined up the two sides by the potentials at their atoms. The insulator's edges are medians over 6 cells of the glass alone, which PET-MAD quenched and r²SCAN relaxed. They are from PBE0 with 1/ε∞ of exact exchange, in one snapshot of PET-MAD's zero-point and 300 K vibrations. The channel's edges are HSE06's at r²SCAN's lattice, with the valence edge raised as spin–orbit coupling raises r²SCAN's. The code is our DFT code, but for the channel's lattice and spin–orbit shift and the glass's ε∞, which are VASP's.", "check_against_measurements": {"summary": "This method failed its check, against internal photoemission from one group on 12 channels and photoemission from seven groups on silicon. Between channels, a change in the insulator's conduction edge over the channel's valence edge was 0.68 eV off (root mean square), where 0.5 was allowed and predicting no change gives 0.70. A change of insulator was 0.69 eV off for electrons, against 0.64, and 0.87 for holes, against 0.92. Without silica, both were about twice as far off as predicting no change. Against internal photoemission, the conduction edges of insulators other than silica lay 0.5 eV too low on silicon, on average, and 0.5 eV too high on germanium. Barriers for holes were 0.7 eV too high on average, and Al₂O₃'s and HfO₂'s on silicon 0.9 to 2.3 eV too high. Nine of the alloy channels weren't compared, SiGe among them. The channel's gap, which the barrier for electrons subtracts, is unchecked, as are the density, the permittivity and the bonds.", "properties": {}}, "caveats": ["The potential feels no long-range field, and it sets where the ions near the interface end up, and so the interface's dipole. Melting eight pairs again in r²SCAN moved their mean barriers by up to 0.7 eV, and the standard errors leave that out.", "A stack has a gap if r²SCAN gives it over 0.3 eV at its one k-point. The others are averaged in, and the mean is unsound if they are the majority.", "By our own rule, a cell is partly crystallised if its cations' strongest Bragg peak is over half a perfect crystal's. Glassy ones have 0.15 to 0.4 of it, and some lie between.", "The hybrid's gaps of these glasses can miss those of real films by about 2 eV either way. Silica's is 9.9 eV against a measured 8.9 (Afanas'ev and Stesmans, 2000)."], "this_stack": {"electron_barrier_ev": 0.936, "hole_barrier_ev": 3.027, "r2scan_gap_at_one_k_point_ev": 0.979}, "mean_of_all_stacks": {"electron_barrier_ev": 0.874, "hole_barrier_ev": 3.089, "percent_with_a_gap": 90.0}, "partly_crystallised": false, "strongest_bragg_peak_of_the_cations": 0.192, "mean_atom_of_the_channel_faces": {"bonds_to_insulator_anions": 2.062, "bonds_to_insulator_cations": 0.0, "bonds_along_the_face": 0.0, "share_with_under_four_bonds": 0.0}, "largest_force_left_ev_angstrom": 0.068, "quench_ps": 13.8, "structure_from_learned_potential": {"lattice_angstrom": [[11.229, 0.0, 0.0], [0.0, 11.229, 0.0], [0.0, 0.0, 30.733]], "sites_fractional": [["Ge", 0.0329, 0.0216, 0.4575], ["Ge", 0.2324, 0.2369, 0.4508], ["Ge", 0.0138, 0.5097, 0.4581], ["Ge", 0.2224, 0.7331, 0.4548], ["Ge", 0.5178, 0.0331, 0.4537], ["Ge", 0.7291, 0.2381, 0.457], ["Ge", 0.518, 0.5208, 0.4645], ["Ge", 0.729, 0.7384, 0.4625], ["Ge", 0.3735, 0.1274, 0.4064], ["Ge", 0.3742, 0.62, 0.4145], ["Ge", 0.874, 0.122, 0.414], ["Ge", 0.8671, 0.624, 0.4147], ["Si", 0.1202, 0.3763, 0.4087], ["Si", 0.1273, 0.8795, 0.4087], ["Si", 0.6229, 0.3832, 0.4134], ["Si", 0.6268, 0.8791, 0.4138], ["Si", 0.251, 0.998, 0.3643], ["Si", 0.25, 0.4988, 0.3668], ["Si", 0.7507, 0.9973, 0.3676], ["Si", 0.7485, 0.4994, 0.3675], ["Ge", 0.9956, 0.2494, 0.3662], ["Ge", 0.9963, 0.7505, 0.3674], ["Ge", 0.5028, 0.2583, 0.3658], ["Ge", 0.4993, 0.752, 0.3686], ["Ge", 0.1264, 0.1236, 0.3197], ["Ge", 0.3736, 0.3764, 0.3197], ["Ge", 0.1264, 0.6236, 0.3197], ["Ge", 0.3736, 0.8764, 0.3197], ["Ge", 0.6264, 0.1236, 0.3197], ["Ge", 0.8736, 0.3764, 0.3197], ["Ge", 0.6264, 0.6236, 0.3197], ["Ge", 0.8736, 0.8764, 0.3197], ["Ge", 0.0014, 0.9986, 0.273], ["Ge", 0.2486, 0.2514, 0.273], ["Ge", 0.0014, 0.4986, 0.273], ["Ge", 0.2486, 0.7514, 0.273], ["Ge", 0.5014, 0.9986, 0.273], ["Ge", 0.7486, 0.2514, 0.273], ["Ge", 0.5014, 0.4986, 0.273], ["Ge", 0.7486, 0.7514, 0.273], ["Ge", 0.3736, 0.1236, 0.2273], ["Ge", 0.3736, 0.6236, 0.2273], ["Ge", 0.8736, 0.1236, 0.2273], ["Ge", 0.8736, 0.6236, 0.2273], ["Si", 0.1264, 0.3764, 0.2273], ["Si", 0.1264, 0.8764, 0.2273], ["Si", 0.6264, 0.3764, 0.2273], ["Si", 0.6264, 0.8764, 0.2273], ["Si", 0.2486, 0.9986, 0.1827], ["Si", 0.2486, 0.4986, 0.1827], ["Si", 0.7486, 0.9986, 0.1827], ["Si", 0.7486, 0.4986, 0.1827], ["Ge", 0.0014, 0.2514, 0.1827], ["Ge", 0.0014, 0.7514, 0.1827], ["Ge", 0.5014, 0.2514, 0.1827], ["Ge", 0.5014, 0.7514, 0.1827], ["Ge", 0.1264, 0.1236, 0.137], ["Ge", 0.3736, 0.3764, 0.137], ["Ge", 0.1264, 0.6236, 0.137], ["Ge", 0.3736, 0.8764, 0.137], ["Ge", 0.6264, 0.1236, 0.137], ["Ge", 0.8736, 0.3764, 0.137], ["Ge", 0.6264, 0.6236, 0.137], ["Ge", 0.8736, 0.8764, 0.137], ["Ge", 0.0114, 0.9932, 0.0883], ["Ge", 0.2478, 0.2509, 0.0899], ["Ge", 0.0099, 0.4943, 0.091], ["Ge", 0.2518, 0.7496, 0.0878], ["Ge", 0.509, 0.9959, 0.091], ["Ge", 0.756, 0.2365, 0.0901], ["Ge", 0.5046, 0.4964, 0.0903], ["Ge", 0.7546, 0.7464, 0.0904], ["Ge", 0.3744, 0.1174, 0.0484], ["Ge", 0.379, 0.6182, 0.0436], ["Ge", 0.8822, 0.1079, 0.0423], ["Ge", 0.8837, 0.618, 0.047], ["Si", 0.1344, 0.3803, 0.0426], ["Si", 0.1371, 0.8773, 0.0386], ["Si", 0.6296, 0.3644, 0.0488], ["Si", 0.6392, 0.875, 0.046], ["Si", 0.299, 0.9739, 0.9986], ["Si", 0.2533, 0.506, 0.996], ["Si", 0.7762, 0.9645, 0.9975], ["Si", 0.7801, 0.4626, 0.0116], ["Ge", 0.9896, 0.2643, 0.0012], ["Ge", 0.0178, 0.7291, 0.9971], ["Ge", 0.4706, 0.273, 0.0046], ["Ge", 0.5035, 0.7589, 0.0024], ["O", 0.0451, 0.1931, 0.7352], ["Ti", 0.7016, 0.3144, 0.6485], ["O", 0.7319, 0.1591, 0.6705], ["Ti", 0.8384, 0.5785, 0.8514], ["O", 0.2118, 0.6207, 0.8689], ["O", 0.9527, 0.7663, 0.6732], ["O", 0.9804, 0.2027, 0.5539], ["Ti", 0.4929, 0.859, 0.6247], ["Ti", 0.7965, 0.4488, 0.7425], ["Ti", 0.5481, 0.9197, 0.8515], ["O", 0.2967, 0.06, 0.9563], ["O", 0.7035, 0.5282, 0.9748], ["O", 0.6232, 0.8698, 0.7959], ["Ti", 0.4345, 0.3788, 0.6509], ["O", 0.5343, 0.1535, 0.731], ["Ti", 0.1003, 0.0458, 0.7594], ["Ti", 0.6132, 0.0258, 0.7602], ["Zr", 0.3645, 0.6547, 0.8335], ["O", 0.0326, 0.2299, 0.9478], ["O", 0.755, 0.0999, 0.764], ["O", 0.8112, 0.5698, 0.6416], ["Ti", 0.4051, 0.1037, 0.9135], ["O", 0.7105, 0.4927, 0.8729], ["O", 0.6086, 0.9791, 0.6224], ["Ti", 0.6522, 0.5946, 0.927], ["Ti", 0.2182, 0.7629, 0.763], ["O", 0.2146, 0.0575, 0.8017], ["O", 0.5546, 0.612, 0.813], ["O", 0.7801, 0.549, 0.7939], ["O", 0.8755, 0.3732, 0.9902], ["Zr", 0.3834, 0.3881, 0.9147], ["O", 0.0874, 0.8786, 0.7468], ["O", 0.1361, 0.1311, 0.4784], ["O", 0.1388, 0.9074, 0.6504], ["Ti", 0.2361, 0.6575, 0.6537], ["O", 0.2621, 0.5124, 0.9401], ["O", 0.8402, 0.7462, 0.8337], ["O", 0.222, 0.5234, 0.5465], ["O", 0.3983, 0.8734, 0.9886], ["O", 0.2575, 0.8101, 0.8188], ["O", 0.4261, 0.9973, 0.4978], ["O", 0.5391, 0.244, 0.648], ["Zr", 0.8593, 0.1732, 0.7194], ["Ti", 0.9787, 0.915, 0.6512], ["O", 0.0073, 0.7024, 0.5501], ["O", 0.6831, 0.6216, 0.7211], ["Zr", 0.9717, 0.4824, 0.6549], ["Ti", 0.1605, 0.2272, 0.6855], ["O", 0.8551, 0.3501, 0.6824], ["Ti", 0.9834, 0.7016, 0.7256], ["O", 0.6157, 0.9537, 0.7087], ["O", 0.8943, 0.0049, 0.9092], ["O", 0.355, 0.9934, 0.8706], ["O", 0.5604, 0.7119, 0.951], ["O", 0.5322, 0.4754, 0.9135], ["Ti", 0.0692, 0.5557, 0.5599], ["O", 0.1082, 0.3976, 0.6884], ["O", 0.3362, 0.7836, 0.647], ["O", 0.2311, 0.8152, 0.9174], ["O", 0.7936, 0.3038, 0.503], ["O", 0.3128, 0.6214, 0.7717], ["Zr", 0.7015, 0.7135, 0.7772], ["Ti", 0.3282, 0.922, 0.535], ["Ti", 0.199, 0.9131, 0.8699], ["O", 0.0509, 0.2569, 0.8418], ["O", 0.3132, 0.3283, 0.4854], ["O", 0.7685, 0.3146, 0.5961], ["O", 0.5869, 0.7296, 0.6374], ["O", 0.8032, 0.1952, 0.8861], ["O", 0.1517, 0.6264, 0.9886], ["O", 0.846, 0.8566, 0.9734], ["O", 0.4379, 0.4258, 0.7309], ["O", 0.0579, 0.698, 0.7832], ["O", 0.2158, 0.0738, 0.7093], ["O", 0.97, 0.4931, 0.8477], ["Ti", 0.7299, 0.0664, 0.9056], ["O", 0.994, 0.9437, 0.5049], ["O", 0.3525, 0.227, 0.8773], ["Ti", 0.3307, 0.4036, 0.5399], ["O", 0.2284, 0.2746, 0.5603], ["O", 0.7936, 0.6656, 0.9075], ["O", 0.4155, 0.9979, 0.6579], ["O", 0.3951, 0.4755, 0.8531], ["O", 0.5932, 0.4589, 0.6521], ["Ti", 0.0247, 0.3784, 0.8068], ["O", 0.9272, 0.5523, 0.7192], ["Zr", 0.2594, 0.4701, 0.7275], ["O", 0.4953, 0.0463, 0.809], ["Zr", 0.9872, 0.1587, 0.8918], ["O", 0.4002, 0.3905, 0.5965], ["O", 0.5805, 0.3423, 0.8105], ["O", 0.3075, 0.3, 0.684], ["Zr", 0.8803, 0.8279, 0.9001], ["O", 0.1252, 0.0408, 0.888], ["O", 0.9774, 0.4341, 0.591], ["Ti", 0.5771, 0.0748, 0.6673], ["O", 0.436, 0.8538, 0.5711], ["O", 0.032, 0.8403, 0.8592], ["O", 0.7096, 0.0586, 0.9656], ["O", 0.474, 0.7847, 0.8618], ["O", 0.1618, 0.6525, 0.7086], ["O", 0.89, 0.3419, 0.771], ["Ti", 0.9238, 0.8391, 0.5419], ["O", 0.1156, 0.1781, 0.6334], ["Ti", 0.2785, 0.9378, 0.6812], ["Ti", 0.9722, 0.84, 0.8007], ["O", 0.3162, 0.8548, 0.7303], ["O", 0.3308, 0.534, 0.6654], ["O", 0.4761, 0.2391, 0.9469], ["O", 0.6223, 0.1339, 0.4771], ["O", 0.8586, 0.787, 0.7544], ["O", 0.9304, 0.0284, 0.6905], ["O", 0.7087, 0.911, 0.8778], ["O", 0.2591, 0.8027, 0.5042], ["O", 0.2208, 0.0193, 0.5614], ["O", 0.9743, 0.0047, 0.7971], ["Ti", 0.8867, 0.3273, 0.5513], ["O", 0.6727, 0.3553, 0.7298], ["O", 0.3717, 0.2486, 0.7847], ["O", 0.4657, 0.4771, 0.5154], ["O", 0.7889, 0.7956, 0.5113], ["O", 0.1148, 0.6266, 0.472], ["O", 0.6221, 0.6333, 0.4803], ["Ti", 0.1722, 0.6662, 0.9215], ["O", 0.9186, 0.9108, 0.5951], ["O", 0.3627, 0.3878, 0.988], ["O", 0.1565, 0.4203, 0.7776], ["O", 0.1067, 0.5968, 0.6223], ["O", 0.9839, 0.4615, 0.5129], ["Ti", 0.3517, 0.1307, 0.8202], ["Ti", 0.6668, 0.606, 0.6608], ["Ti", 0.5649, 0.4712, 0.8427], ["O", 0.5564, 0.0571, 0.8961], ["Ti", 0.1363, 0.1581, 0.5726], ["Ti", 0.516, 0.3045, 0.7561], ["O", 0.0122, 0.7229, 0.9371]]}, "structure_after_r2scan": {"lattice_angstrom": [[11.229, 0.0, 0.0], [0.0, 11.229, 0.0], [0.0, 0.0, 30.733]], "sites_fractional": [["Ge", 0.031, 0.0221, 0.4554], ["Ge", 0.231, 0.2366, 0.4497], ["Ge", 0.0125, 0.5123, 0.4554], ["Ge", 0.219, 0.7367, 0.4531], ["Ge", 0.5156, 0.0332, 0.452], ["Ge", 0.7249, 0.239, 0.4545], ["Ge", 0.5147, 0.5232, 0.4624], ["Ge", 0.7252, 0.7384, 0.4595], ["Ge", 0.3714, 0.1274, 0.4056], ["Ge", 0.3714, 0.6229, 0.414], ["Ge", 0.8723, 0.1232, 0.4137], ["Ge", 0.8649, 0.6239, 0.4135], ["Si", 0.1204, 0.3769, 0.4084], ["Si", 0.126, 0.8811, 0.4073], ["Si", 0.6196, 0.3837, 0.4126], ["Si", 0.6245, 0.8799, 0.4128], ["Si", 0.2507, 0.9982, 0.3632], ["Si", 0.2499, 0.4993, 0.3661], ["Si", 0.7501, 0.9976, 0.3668], ["Si", 0.7467, 0.4986, 0.3664], ["Ge", 0.9959, 0.2496, 0.3656], ["Ge", 0.9959, 0.7503, 0.3664], ["Ge", 0.5018, 0.2577, 0.3648], ["Ge", 0.4987, 0.752, 0.3675], ["Ge", 0.1264, 0.1236, 0.3197], ["Ge", 0.3736, 0.3764, 0.3197], ["Ge", 0.1264, 0.6236, 0.3197], ["Ge", 0.3736, 0.8764, 0.3197], ["Ge", 0.6264, 0.1236, 0.3197], ["Ge", 0.8736, 0.3764, 0.3197], ["Ge", 0.6264, 0.6236, 0.3197], ["Ge", 0.8736, 0.8764, 0.3197], ["Ge", 0.0014, 0.9986, 0.273], ["Ge", 0.2486, 0.2514, 0.273], ["Ge", 0.0014, 0.4986, 0.273], ["Ge", 0.2486, 0.7514, 0.273], ["Ge", 0.5014, 0.9986, 0.273], ["Ge", 0.7486, 0.2514, 0.273], ["Ge", 0.5014, 0.4986, 0.273], ["Ge", 0.7486, 0.7514, 0.273], ["Ge", 0.3736, 0.1236, 0.2273], ["Ge", 0.3736, 0.6236, 0.2273], ["Ge", 0.8736, 0.1236, 0.2273], ["Ge", 0.8736, 0.6236, 0.2273], ["Si", 0.1264, 0.3764, 0.2273], ["Si", 0.1264, 0.8764, 0.2273], ["Si", 0.6264, 0.3764, 0.2273], ["Si", 0.6264, 0.8764, 0.2273], ["Si", 0.2486, 0.9986, 0.1827], ["Si", 0.2486, 0.4986, 0.1827], ["Si", 0.7486, 0.9986, 0.1827], ["Si", 0.7486, 0.4986, 0.1827], ["Ge", 0.0014, 0.2514, 0.1827], ["Ge", 0.0014, 0.7514, 0.1827], ["Ge", 0.5014, 0.2514, 0.1827], ["Ge", 0.5014, 0.7514, 0.1827], ["Ge", 0.1264, 0.1236, 0.137], ["Ge", 0.3736, 0.3764, 0.137], ["Ge", 0.1264, 0.6236, 0.137], ["Ge", 0.3736, 0.8764, 0.137], ["Ge", 0.6264, 0.1236, 0.137], ["Ge", 0.8736, 0.3764, 0.137], ["Ge", 0.6264, 0.6236, 0.137], ["Ge", 0.8736, 0.8764, 0.137], ["Ge", 0.0088, 0.9951, 0.0884], ["Ge", 0.2467, 0.252, 0.0896], ["Ge", 0.0068, 0.4964, 0.0904], ["Ge", 0.251, 0.7499, 0.088], ["Ge", 0.507, 0.9972, 0.091], ["Ge", 0.7538, 0.2373, 0.0897], ["Ge", 0.5026, 0.4971, 0.0904], ["Ge", 0.7524, 0.7482, 0.0906], ["Ge", 0.3727, 0.118, 0.0472], ["Ge", 0.3768, 0.6186, 0.0429], ["Ge", 0.8791, 0.109, 0.041], ["Ge", 0.8767, 0.6188, 0.0457], ["Si", 0.1315, 0.3812, 0.0416], ["Si", 0.134, 0.8777, 0.0388], ["Si", 0.6253, 0.3645, 0.0479], ["Si", 0.6347, 0.8751, 0.0456], ["Si", 0.2943, 0.973, 0.9984], ["Si", 0.2497, 0.5083, 0.9956], ["Si", 0.767, 0.968, 0.997], ["Si", 0.7747, 0.4624, 0.0102], ["Ge", 0.9866, 0.2658, 0.0003], ["Ge", 0.0148, 0.7297, 0.998], ["Ge", 0.4667, 0.2733, 0.0031], ["Ge", 0.4994, 0.7602, 0.0019], ["O", 0.0283, 0.198, 0.7337], ["Ti", 0.6856, 0.3194, 0.6456], ["O", 0.7138, 0.1648, 0.6689], ["Ti", 0.8272, 0.5834, 0.8483], ["O", 0.196, 0.6241, 0.8691], ["O", 0.9394, 0.775, 0.6706], ["O", 0.9645, 0.2043, 0.5512], ["Ti", 0.4753, 0.865, 0.6235], ["Ti", 0.7789, 0.4569, 0.739], ["Ti", 0.5355, 0.9221, 0.8503], ["O", 0.2866, 0.0574, 0.9553], ["O", 0.7005, 0.5224, 0.9712], ["O", 0.6097, 0.8746, 0.7943], ["Ti", 0.418, 0.3816, 0.6487], ["O", 0.5178, 0.1577, 0.7294], ["Ti", 0.0846, 0.0514, 0.7577], ["Ti", 0.5987, 0.0307, 0.7588], ["Zr", 0.3474, 0.6577, 0.8327], ["O", 0.0227, 0.2337, 0.9454], ["O", 0.7394, 0.1065, 0.7622], ["O", 0.7936, 0.5758, 0.639], ["Ti", 0.3917, 0.1047, 0.9124], ["O", 0.6978, 0.5001, 0.8691], ["O", 0.5913, 0.9852, 0.621], ["Ti", 0.6457, 0.5936, 0.9252], ["Ti", 0.201, 0.7654, 0.7616], ["O", 0.2009, 0.0624, 0.7992], ["O", 0.538, 0.6171, 0.8102], ["O", 0.7657, 0.5545, 0.7906], ["O", 0.8712, 0.3732, 0.9895], ["Zr", 0.3756, 0.3897, 0.9143], ["O", 0.0703, 0.8828, 0.7453], ["O", 0.1316, 0.133, 0.4769], ["O", 0.1223, 0.9183, 0.6463], ["Ti", 0.22, 0.66, 0.651], ["O", 0.2612, 0.52, 0.94], ["O", 0.8253, 0.7497, 0.8312], ["O", 0.2125, 0.5306, 0.5438], ["O", 0.393, 0.8729, 0.9869], ["O", 0.2417, 0.8136, 0.8169], ["O", 0.4218, 0.0024, 0.4965], ["O", 0.5215, 0.2475, 0.6464], ["Zr", 0.8426, 0.1809, 0.7173], ["Ti", 0.9625, 0.9238, 0.6479], ["O", 0.997, 0.7048, 0.5473], ["O", 0.6679, 0.6233, 0.7185], ["Zr", 0.9553, 0.4869, 0.6517], ["Ti", 0.1438, 0.2316, 0.6828], ["O", 0.8387, 0.3546, 0.6787], ["Ti", 0.9661, 0.709, 0.7229], ["O", 0.5989, 0.9578, 0.7073], ["O", 0.8805, 0.0085, 0.9074], ["O", 0.3399, 0.9974, 0.8684], ["O", 0.5548, 0.7095, 0.9504], ["O", 0.5251, 0.4754, 0.9111], ["Ti", 0.058, 0.5577, 0.5565], ["O", 0.0911, 0.4017, 0.6854], ["O", 0.3171, 0.7882, 0.6444], ["O", 0.22, 0.821, 0.9163], ["O", 0.7818, 0.3123, 0.5007], ["O", 0.2926, 0.6225, 0.771], ["Zr", 0.6839, 0.7172, 0.7749], ["Ti", 0.3197, 0.9307, 0.5324], ["Ti", 0.1849, 0.9167, 0.8686], ["O", 0.0294, 0.2548, 0.8377], ["O", 0.3159, 0.3212, 0.4856], ["O", 0.7538, 0.3184, 0.5938], ["O", 0.5691, 0.7351, 0.6363], ["O", 0.787, 0.1971, 0.8855], ["O", 0.1458, 0.6279, 0.988], ["O", 0.8351, 0.8614, 0.9713], ["O", 0.4202, 0.4298, 0.7283], ["O", 0.0409, 0.7021, 0.7804], ["O", 0.1971, 0.0777, 0.7069], ["O", 0.9564, 0.494, 0.8428], ["Ti", 0.7152, 0.0671, 0.9052], ["O", 0.9916, 0.9449, 0.5033], ["O", 0.3398, 0.2295, 0.8761], ["Ti", 0.3214, 0.4098, 0.5372], ["O", 0.2035, 0.2887, 0.5569], ["O", 0.7884, 0.6651, 0.9055], ["O", 0.3982, 0.0023, 0.6569], ["O", 0.3821, 0.4809, 0.8522], ["O", 0.5763, 0.4627, 0.6488], ["Ti", 0.0062, 0.3771, 0.803], ["O", 0.9112, 0.5583, 0.7155], ["Zr", 0.2414, 0.4751, 0.7252], ["O", 0.4818, 0.0503, 0.8078], ["Zr", 0.9705, 0.1626, 0.8903], ["O", 0.3853, 0.3894, 0.594], ["O", 0.5679, 0.35, 0.8074], ["O", 0.2906, 0.3033, 0.6817], ["Zr", 0.8693, 0.8304, 0.9003], ["O", 0.1097, 0.0448, 0.8854], ["O", 0.9609, 0.44, 0.588], ["Ti", 0.5604, 0.0803, 0.666], ["O", 0.4237, 0.8587, 0.5696], ["O", 0.0171, 0.843, 0.8574], ["O", 0.6968, 0.0603, 0.965], ["O", 0.4584, 0.7877, 0.8599], ["O", 0.1469, 0.6553, 0.706], ["O", 0.8716, 0.3463, 0.7668], ["Ti", 0.9152, 0.843, 0.5391], ["O", 0.1006, 0.1836, 0.6304], ["Ti", 0.2599, 0.9418, 0.6789], ["Ti", 0.9554, 0.844, 0.7988], ["O", 0.2967, 0.8573, 0.7278], ["O", 0.3146, 0.5362, 0.6625], ["O", 0.4673, 0.2393, 0.945], ["O", 0.6187, 0.1353, 0.475], ["O", 0.8415, 0.791, 0.752], ["O", 0.9142, 0.0368, 0.6874], ["O", 0.6948, 0.9109, 0.8773], ["O", 0.2515, 0.8105, 0.5024], ["O", 0.2147, 0.0313, 0.5591], ["O", 0.9577, 0.0087, 0.7948], ["Ti", 0.8739, 0.3314, 0.5488], ["O", 0.6565, 0.361, 0.7259], ["O", 0.36, 0.2531, 0.7838], ["O", 0.4533, 0.4869, 0.5131], ["O", 0.7829, 0.8005, 0.5082], ["O", 0.1086, 0.6326, 0.4695], ["O", 0.6193, 0.6341, 0.4785], ["Ti", 0.1641, 0.6714, 0.9222], ["O", 0.9038, 0.9171, 0.5922], ["O", 0.3573, 0.388, 0.9863], ["O", 0.1398, 0.4178, 0.7742], ["O", 0.0908, 0.5995, 0.6199], ["O", 0.9782, 0.4633, 0.5099], ["Ti", 0.3377, 0.1345, 0.8191], ["Ti", 0.6492, 0.6099, 0.6582], ["Ti", 0.5498, 0.4769, 0.8406], ["O", 0.5423, 0.0569, 0.8945], ["Ti", 0.1222, 0.1655, 0.5693], ["Ti", 0.5006, 0.3099, 0.7538], ["O", 0.005, 0.7284, 0.9378]]}, "definitions": "The barrier for holes is the channel's valence edge less the insulator's, and that for electrons is the insulator's conduction edge less the channel's. By our own rule, the glass's valence edge passes over one filled level for every 20 anions, which in oxides usually puts it 0.2 to 0.7 eV under the highest, and with nitrogen can put it further. Its conduction edge passes over up to as many empty levels that are spread over fewer than ten atoms.", "run_times": ["r²SCAN and HSE06 on the channel's crystal in our DFT code (8 atoms): 227 s on 16 vCPUs (AMD EPYC).", "melt, quench and vibrations of the glass with PET-MAD, 6 runs (105 atoms): 916 to 2,461 s each on 4 vCPUs (AMD EPYC, Intel Xeon).", "r²SCAN relaxation of the glass in our DFT code, 6 runs (105 atoms): 199 to 940 s each on 16 vCPUs (AMD EPYC, Intel Xeon).", "levels of the glass in our DFT code, once with HSE06 and twice with dielectric-dependent PBE0, 6 runs (105 atoms): 274 to 733 s each on 16 vCPUs (AMD EPYC, Intel Xeon).", "melt and quench of the insulator on the channel with PET-MAD, 10 runs (224 atoms): 1,045 to 4,092 s each on 16 vCPUs (AMD EPYC).", "r²SCAN relaxation of the stack in our DFT code, 10 runs (224 atoms): 155 to 643 s each on 16 vCPUs (AMD EPYC, Intel Xeon)."]}